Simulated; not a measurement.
{"series": "dissociative adsorption, as the face changes (reaction: PH₃(g) → PH₂* + H*; crystal: Si; cover of the other sites: H; site's atoms: Si and Ge)", "what_changes": "the face", "about": "These values are gathered from the members' own records, and the series may have further members that aren't given here. A pair of members is compared in the methods that have both. The methods disagree on it if two put it in opposite orders, each by more than any stated margin, and it's otherwise too close to tell if one is within that margin. Signs are counted likewise. A percentage is null where the mean size is within the margin. Agreement between methods doesn't show that they're right.", "quantities": [{"quantity": "the barrier from the lowest earlier minimum on the surface to the saddle, in eV", "methods_and_checks": [{"for": ["(001)-2×1 with rebonded SB steps, at two neighbouring rebonded atoms at a step's foot (bare Si and bare Ge)"], "about": "Plane-wave PAW DFT on slabs in the DFT code, with no zero-point terms. A learned potential proposed the structures, r²SCAN+rVV10 converged them, and any other method is a single point on those. This sort of step missed our check against measurements. Against 3 measured activation energies of hydrides' and HCl's sticking on Si(001) and Ge(001), with zero-point terms added and the lowest of our mechanisms for each, r²SCAN+rVV10 was off by 0.33 eV on average (98% of their mean size), and too low in each. On the same structures the error was 0.26 eV (77%) in HSE06-D3(BJ), 0.21 eV (62%) in rev-vdW-DF2, 0.19 eV (57%) in RPBE. An apparent activation energy of sticking is only a rough measure of the saddle's energy from the gas. RPBE has no dispersion term, so can put a state that dispersion binds, as it does a large adsorbed molecule, far too high. The methods' agreement is therefore also counted without it."}, {"for": ["(001)-2×1, at the two atoms of one dimer (bare Si and bare Ge)", "(110), at two bonded surface atoms (bare Si and bare Ge)"], "about": "Plane-wave PAW DFT on slabs in the DFT code, with no zero-point terms. A learned potential proposed the structures, r²SCAN+rVV10 converged them, and any other method is a single point on those. This sort of step missed our check against measurements. Against 3 measured activation energies of hydrides' and HCl's sticking on Si(001) and Ge(001), with zero-point terms added and the lowest of our mechanisms for each, r²SCAN+rVV10 was off by 0.33 eV on average (98% of their mean size), and too low in each. On the same structures the error was 0.26 eV (77%) in HSE06-D3(BJ), 0.21 eV (62%) in rev-vdW-DF2, 0.19 eV (57%) in RPBE. An apparent activation energy of sticking is only a rough measure of the saddle's energy from the gas. RPBE has no dispersion term, so can put a state that dispersion binds, as it does a large adsorbed molecule, far too high. The methods' agreement is therefore also counted without it. A value “on a cluster” is a hybrid's on the slab, corrected to the named method on a cluster that is cut from it, and so isn't independent of that hybrid's."}], "members": [{"member": "(001)-2×1 with rebonded SB steps, at two neighbouring rebonded atoms at a step's foot (bare Si and bare Ge)", "r²SCAN+rVV10": 0.16, "HSE06-D3(BJ)": 0.21, "rev-vdW-DF2": 0.21, "RPBE": 0.22}, {"member": "(001)-2×1, at the two atoms of one dimer (bare Si and bare Ge)", "r²SCAN+rVV10": 0.7, "CCSD(T) on a cluster": 0.86, "HSE06-D3(BJ)": 0.8, "rev-vdW-DF2": 0.73, "RPBE": 0.72, "ωB97M-V": 0.99}, {"member": "(110), at two bonded surface atoms (bare Si and bare Ge)", "note": "Its reaction energy is for the product in which PH₂ goes to the Ge atom and H to the Si atom, and its other values are for a path on which PH₂ goes to the Si atom and H to the Ge atom.", "r²SCAN+rVV10": 0.72, "CCSD(T) on a cluster": 0.92, "HSE06-D3(BJ)": 0.82, "rev-vdW-DF2": 0.72, "RPBE": 0.7, "ωB97M-V on a cluster": 1.03}], "agreement": {"margin": 0.03, "all methods but RPBE and CCSD(T) on a cluster and ωB97M-V on a cluster": {"on_each_member's_sign": {"agree": 3, "disagree": 0}, "on_each_pair's_order": {"agree": 2, "disagree": 0, "too_close_to_tell": 1}}, "all methods": {"on_each_member's_sign": {"agree": 3, "disagree": 0}, "on_each_pair's_order": {"agree": 2, "disagree": 0, "too_close_to_tell": 1}}, "HSE06-D3(BJ) against r²SCAN+rVV10": {"on_each_member's_sign": {"agree": 3, "disagree": 0}, "on_each_pair's_order": {"agree": 2, "disagree": 0, "too_close_to_tell": 1}, "mean_difference": 0.0833, "mean_absolute_difference_as_percent_of_the_mean_size": 15.8, "mean_absolute_difference_in_changes_between_members_as_percent_of_their_mean_size": 8.9}, "rev-vdW-DF2 against r²SCAN+rVV10": {"on_each_member's_sign": {"agree": 3, "disagree": 0}, "on_each_pair's_order": {"agree": 2, "disagree": 0, "too_close_to_tell": 1}, "mean_difference": 0.0267, "mean_absolute_difference_as_percent_of_the_mean_size": 5.1, "mean_absolute_difference_in_changes_between_members_as_percent_of_their_mean_size": 8.9}, "RPBE against r²SCAN+rVV10": {"on_each_member's_sign": {"agree": 3, "disagree": 0}, "on_each_pair's_order": {"agree": 2, "disagree": 0, "too_close_to_tell": 1}, "mean_difference": 0.02, "mean_absolute_difference_as_percent_of_the_mean_size": 6.3, "mean_absolute_difference_in_changes_between_members_as_percent_of_their_mean_size": 14.3}, "CCSD(T) on a cluster against r²SCAN+rVV10": {"on_each_member's_sign": {"agree": 2, "disagree": 0}, "on_each_pair's_order": {"agree": 0, "disagree": 0, "too_close_to_tell": 1}, "mean_difference": 0.18, "mean_absolute_difference_as_percent_of_the_mean_size": 25.4, "mean_absolute_difference_in_changes_between_members_as_percent_of_their_mean_size": null}}}, {"quantity": "the largest rise on the whole way from the reactants to the products, any desorption included, in eV", "methods_and_checks": [{"for": ["(001)-2×1 with rebonded SB steps, at two neighbouring rebonded atoms at a step's foot (bare Si and bare Ge)"], "about": "Plane-wave PAW DFT on slabs in the DFT code, with no zero-point terms. A learned potential proposed the structures, r²SCAN+rVV10 converged them, and any other method is a single point on those. This sort of step missed our check against measurements. Against 3 measured activation energies of hydrides' and HCl's sticking on Si(001) and Ge(001), with zero-point terms added and the lowest of our mechanisms for each, r²SCAN+rVV10 was off by 0.33 eV on average (98% of their mean size), and too low in each. On the same structures the error was 0.26 eV (77%) in HSE06-D3(BJ), 0.21 eV (62%) in rev-vdW-DF2, 0.19 eV (57%) in RPBE. An apparent activation energy of sticking is only a rough measure of the saddle's energy from the gas. RPBE has no dispersion term, so can put a state that dispersion binds, as it does a large adsorbed molecule, far too high. The methods' agreement is therefore also counted without it."}, {"for": ["(001)-2×1, at the two atoms of one dimer (bare Si and bare Ge)", "(110), at two bonded surface atoms (bare Si and bare Ge)"], "about": "Plane-wave PAW DFT on slabs in the DFT code, with no zero-point terms. A learned potential proposed the structures, r²SCAN+rVV10 converged them, and any other method is a single point on those. This sort of step missed our check against measurements. Against 3 measured activation energies of hydrides' and HCl's sticking on Si(001) and Ge(001), with zero-point terms added and the lowest of our mechanisms for each, r²SCAN+rVV10 was off by 0.33 eV on average (98% of their mean size), and too low in each. On the same structures the error was 0.26 eV (77%) in HSE06-D3(BJ), 0.21 eV (62%) in rev-vdW-DF2, 0.19 eV (57%) in RPBE. An apparent activation energy of sticking is only a rough measure of the saddle's energy from the gas. RPBE has no dispersion term, so can put a state that dispersion binds, as it does a large adsorbed molecule, far too high. The methods' agreement is therefore also counted without it. A value “on a cluster” is a hybrid's on the slab, corrected to the named method on a cluster that is cut from it, and so isn't independent of that hybrid's."}], "members": [{"member": "(001)-2×1 with rebonded SB steps, at two neighbouring rebonded atoms at a step's foot (bare Si and bare Ge)", "r²SCAN+rVV10": 0.16, "HSE06-D3(BJ)": 0.21, "rev-vdW-DF2": 0.21, "RPBE": 0.22}, {"member": "(001)-2×1, at the two atoms of one dimer (bare Si and bare Ge)", "r²SCAN+rVV10": 0.7, "CCSD(T) on a cluster": 0.86, "HSE06-D3(BJ)": 0.8, "rev-vdW-DF2": 0.73, "RPBE": 0.72, "ωB97M-V": 0.99}, {"member": "(110), at two bonded surface atoms (bare Si and bare Ge)", "note": "Its reaction energy is for the product in which PH₂ goes to the Ge atom and H to the Si atom, and its other values are for a path on which PH₂ goes to the Si atom and H to the Ge atom.", "r²SCAN+rVV10": 0.72, "CCSD(T) on a cluster": 0.92, "HSE06-D3(BJ)": 0.82, "rev-vdW-DF2": 0.72, "RPBE": 0.7, "ωB97M-V on a cluster": 1.03}], "agreement": {"margin": 0.03, "all methods but RPBE and CCSD(T) on a cluster and ωB97M-V on a cluster": {"on_each_member's_sign": {"agree": 3, "disagree": 0}, "on_each_pair's_order": {"agree": 2, "disagree": 0, "too_close_to_tell": 1}}, "all methods": {"on_each_member's_sign": {"agree": 3, "disagree": 0}, "on_each_pair's_order": {"agree": 2, "disagree": 0, "too_close_to_tell": 1}}, "HSE06-D3(BJ) against r²SCAN+rVV10": {"on_each_member's_sign": {"agree": 3, "disagree": 0}, "on_each_pair's_order": {"agree": 2, "disagree": 0, "too_close_to_tell": 1}, "mean_difference": 0.0833, "mean_absolute_difference_as_percent_of_the_mean_size": 15.8, "mean_absolute_difference_in_changes_between_members_as_percent_of_their_mean_size": 8.9}, "rev-vdW-DF2 against r²SCAN+rVV10": {"on_each_member's_sign": {"agree": 3, "disagree": 0}, "on_each_pair's_order": {"agree": 2, "disagree": 0, "too_close_to_tell": 1}, "mean_difference": 0.0267, "mean_absolute_difference_as_percent_of_the_mean_size": 5.1, "mean_absolute_difference_in_changes_between_members_as_percent_of_their_mean_size": 8.9}, "RPBE against r²SCAN+rVV10": {"on_each_member's_sign": {"agree": 3, "disagree": 0}, "on_each_pair's_order": {"agree": 2, "disagree": 0, "too_close_to_tell": 1}, "mean_difference": 0.02, "mean_absolute_difference_as_percent_of_the_mean_size": 6.3, "mean_absolute_difference_in_changes_between_members_as_percent_of_their_mean_size": 14.3}, "CCSD(T) on a cluster against r²SCAN+rVV10": {"on_each_member's_sign": {"agree": 2, "disagree": 0}, "on_each_pair's_order": {"agree": 0, "disagree": 0, "too_close_to_tell": 1}, "mean_difference": 0.18, "mean_absolute_difference_as_percent_of_the_mean_size": 25.4, "mean_absolute_difference_in_changes_between_members_as_percent_of_their_mean_size": null}}}, {"quantity": "the saddle's energy from the gas, in eV", "methods_and_checks": [{"for": ["(001)-2×1 with rebonded SB steps, at two neighbouring rebonded atoms at a step's foot (bare Si and bare Ge)"], "about": "Plane-wave PAW DFT on slabs in the DFT code, with no zero-point terms. A learned potential proposed the structures, r²SCAN+rVV10 converged them, and any other method is a single point on those. This sort of step missed our check against measurements. Against 3 measured activation energies of hydrides' and HCl's sticking on Si(001) and Ge(001), with zero-point terms added and the lowest of our mechanisms for each, r²SCAN+rVV10 was off by 0.33 eV on average (98% of their mean size), and too low in each. On the same structures the error was 0.26 eV (77%) in HSE06-D3(BJ), 0.21 eV (62%) in rev-vdW-DF2, 0.19 eV (57%) in RPBE. An apparent activation energy of sticking is only a rough measure of the saddle's energy from the gas. RPBE has no dispersion term, so can put a state that dispersion binds, as it does a large adsorbed molecule, far too high. The methods' agreement is therefore also counted without it."}, {"for": ["(001)-2×1, at the two atoms of one dimer (bare Si and bare Ge)", "(110), at two bonded surface atoms (bare Si and bare Ge)"], "about": "Plane-wave PAW DFT on slabs in the DFT code, with no zero-point terms. A learned potential proposed the structures, r²SCAN+rVV10 converged them, and any other method is a single point on those. This sort of step missed our check against measurements. Against 3 measured activation energies of hydrides' and HCl's sticking on Si(001) and Ge(001), with zero-point terms added and the lowest of our mechanisms for each, r²SCAN+rVV10 was off by 0.33 eV on average (98% of their mean size), and too low in each. On the same structures the error was 0.26 eV (77%) in HSE06-D3(BJ), 0.21 eV (62%) in rev-vdW-DF2, 0.19 eV (57%) in RPBE. An apparent activation energy of sticking is only a rough measure of the saddle's energy from the gas. RPBE has no dispersion term, so can put a state that dispersion binds, as it does a large adsorbed molecule, far too high. The methods' agreement is therefore also counted without it. A value “on a cluster” is a hybrid's on the slab, corrected to the named method on a cluster that is cut from it, and so isn't independent of that hybrid's."}], "members": [{"member": "(001)-2×1 with rebonded SB steps, at two neighbouring rebonded atoms at a step's foot (bare Si and bare Ge)", "r²SCAN+rVV10": -1.0, "HSE06-D3(BJ)": -1.1, "rev-vdW-DF2": -1.03, "RPBE": -0.6}, {"member": "(001)-2×1, at the two atoms of one dimer (bare Si and bare Ge)", "r²SCAN+rVV10": -0.48, "CCSD(T) on a cluster": -0.26, "HSE06-D3(BJ)": -0.51, "rev-vdW-DF2": -0.33, "RPBE": 0.08, "ωB97M-V": -0.17}, {"member": "(110), at two bonded surface atoms (bare Si and bare Ge)", "note": "Its reaction energy is for the product in which PH₂ goes to the Ge atom and H to the Si atom, and its other values are for a path on which PH₂ goes to the Si atom and H to the Ge atom.", "r²SCAN+rVV10": -0.4, "CCSD(T) on a cluster": -0.16, "HSE06-D3(BJ)": -0.42, "rev-vdW-DF2": -0.22, "RPBE": 0.27, "ωB97M-V on a cluster": -0.06}], "agreement": {"margin": 0.03, "all methods but RPBE and CCSD(T) on a cluster and ωB97M-V on a cluster": {"on_each_member's_sign": {"agree": 3, "disagree": 0}, "on_each_pair's_order": {"agree": 3, "disagree": 0}}, "all methods": {"on_each_member's_sign": {"agree": 1, "disagree": 2}, "on_each_pair's_order": {"agree": 3, "disagree": 0}}, "HSE06-D3(BJ) against r²SCAN+rVV10": {"on_each_member's_sign": {"agree": 3, "disagree": 0}, "on_each_pair's_order": {"agree": 3, "disagree": 0}, "mean_difference": -0.05, "mean_absolute_difference_as_percent_of_the_mean_size": 8.0, "mean_absolute_difference_in_changes_between_members_as_percent_of_their_mean_size": 13.3}, "rev-vdW-DF2 against r²SCAN+rVV10": {"on_each_member's_sign": {"agree": 3, "disagree": 0}, "on_each_pair's_order": {"agree": 3, "disagree": 0}, "mean_difference": 0.1, "mean_absolute_difference_as_percent_of_the_mean_size": 19.1, "mean_absolute_difference_in_changes_between_members_as_percent_of_their_mean_size": 35.0}, "RPBE against r²SCAN+rVV10": {"on_each_member's_sign": {"agree": 1, "disagree": 2}, "on_each_pair's_order": {"agree": 3, "disagree": 0}, "mean_difference": 0.543, "mean_absolute_difference_as_percent_of_the_mean_size": 86.7, "mean_absolute_difference_in_changes_between_members_as_percent_of_their_mean_size": 45.0}, "CCSD(T) on a cluster against r²SCAN+rVV10": {"on_each_member's_sign": {"agree": 2, "disagree": 0}, "on_each_pair's_order": {"agree": 1, "disagree": 0}, "mean_difference": 0.23, "mean_absolute_difference_as_percent_of_the_mean_size": 52.3, "mean_absolute_difference_in_changes_between_members_as_percent_of_their_mean_size": 25.0}}}, {"quantity": "the adsorption energy, in eV", "methods_and_checks": [{"for": ["(001)-2×1 with rebonded SB steps, at two neighbouring rebonded atoms at a step's foot (bare Si and bare Ge)"], "about": "Plane-wave PAW DFT on slabs in the DFT code, with no zero-point terms. A learned potential proposed the structures, r²SCAN+rVV10 converged them, and any other method is a single point on those. This sort of step missed our check against measurements. Against 3 measured activation energies of hydrides' and HCl's sticking on Si(001) and Ge(001), with zero-point terms added and the lowest of our mechanisms for each, r²SCAN+rVV10 was off by 0.33 eV on average (98% of their mean size), and too low in each. On the same structures the error was 0.26 eV (77%) in HSE06-D3(BJ), 0.21 eV (62%) in rev-vdW-DF2, 0.19 eV (57%) in RPBE. An apparent activation energy of sticking is only a rough measure of the saddle's energy from the gas. RPBE has no dispersion term, so can put a state that dispersion binds, as it does a large adsorbed molecule, far too high. The methods' agreement is therefore also counted without it."}, {"for": ["(001)-2×1, at the two atoms of one dimer (bare Si and bare Ge)", "(110), at two bonded surface atoms (bare Si and bare Ge)"], "about": "Plane-wave PAW DFT on slabs in the DFT code, with no zero-point terms. A learned potential proposed the structures, r²SCAN+rVV10 converged them, and any other method is a single point on those. This sort of step missed our check against measurements. Against 3 measured activation energies of hydrides' and HCl's sticking on Si(001) and Ge(001), with zero-point terms added and the lowest of our mechanisms for each, r²SCAN+rVV10 was off by 0.33 eV on average (98% of their mean size), and too low in each. On the same structures the error was 0.26 eV (77%) in HSE06-D3(BJ), 0.21 eV (62%) in rev-vdW-DF2, 0.19 eV (57%) in RPBE. An apparent activation energy of sticking is only a rough measure of the saddle's energy from the gas. RPBE has no dispersion term, so can put a state that dispersion binds, as it does a large adsorbed molecule, far too high. The methods' agreement is therefore also counted without it. A value “on a cluster” is a hybrid's on the slab, corrected to the named method on a cluster that is cut from it, and so isn't independent of that hybrid's."}], "members": [{"member": "(001)-2×1 with rebonded SB steps, at two neighbouring rebonded atoms at a step's foot (bare Si and bare Ge)", "r²SCAN+rVV10": -1.16, "HSE06-D3(BJ)": -1.32, "rev-vdW-DF2": -1.24, "RPBE": -0.82}, {"member": "(001)-2×1, at the two atoms of one dimer (bare Si and bare Ge)", "r²SCAN+rVV10": -1.18, "CCSD(T) on a cluster": -1.13, "HSE06-D3(BJ)": -1.3, "rev-vdW-DF2": -1.06, "RPBE": -0.63, "ωB97M-V": -1.16}, {"member": "(110), at two bonded surface atoms (bare Si and bare Ge)", "note": "Its reaction energy is for the product in which PH₂ goes to the Ge atom and H to the Si atom, and its other values are for a path on which PH₂ goes to the Si atom and H to the Ge atom.", "r²SCAN+rVV10": -1.12, "CCSD(T) on a cluster": -1.08, "HSE06-D3(BJ)": -1.24, "rev-vdW-DF2": -0.95, "RPBE": -0.43, "ωB97M-V on a cluster": -1.09}], "agreement": {"margin": 0.03, "all methods but RPBE and CCSD(T) on a cluster and ωB97M-V on a cluster": {"on_each_member's_sign": {"agree": 3, "disagree": 0}, "on_each_pair's_order": {"agree": 2, "disagree": 0, "too_close_to_tell": 1}}, "all methods": {"on_each_member's_sign": {"agree": 3, "disagree": 0}, "on_each_pair's_order": {"agree": 2, "disagree": 0, "too_close_to_tell": 1}}, "HSE06-D3(BJ) against r²SCAN+rVV10": {"on_each_member's_sign": {"agree": 3, "disagree": 0}, "on_each_pair's_order": {"agree": 2, "disagree": 0, "too_close_to_tell": 1}, "mean_difference": -0.133, "mean_absolute_difference_as_percent_of_the_mean_size": 11.6, "mean_absolute_difference_in_changes_between_members_as_percent_of_their_mean_size": 66.7}, "rev-vdW-DF2 against r²SCAN+rVV10": {"on_each_member's_sign": {"agree": 3, "disagree": 0}, "on_each_pair's_order": {"agree": 2, "disagree": 0, "too_close_to_tell": 1}, "mean_difference": 0.07, "mean_absolute_difference_as_percent_of_the_mean_size": 10.7, "mean_absolute_difference_in_changes_between_members_as_percent_of_their_mean_size": 416.7}, "RPBE against r²SCAN+rVV10": {"on_each_member's_sign": {"agree": 3, "disagree": 0}, "on_each_pair's_order": {"agree": 2, "disagree": 0, "too_close_to_tell": 1}, "mean_difference": 0.527, "mean_absolute_difference_as_percent_of_the_mean_size": 45.7, "mean_absolute_difference_in_changes_between_members_as_percent_of_their_mean_size": 583.3}, "CCSD(T) on a cluster against r²SCAN+rVV10": {"on_each_member's_sign": {"agree": 2, "disagree": 0}, "on_each_pair's_order": {"agree": 1, "disagree": 0}, "mean_difference": 0.045, "mean_absolute_difference_as_percent_of_the_mean_size": 3.9, "mean_absolute_difference_in_changes_between_members_as_percent_of_their_mean_size": 16.7}}}, {"quantity": "the reaction energy, in eV", "methods_and_checks": [{"for": ["(001)-2×1 with rebonded SB steps, at two neighbouring rebonded atoms at a step's foot (bare Si and bare Ge)"], "about": "Plane-wave PAW DFT on slabs in the DFT code, with no zero-point terms. A learned potential proposed the structures, r²SCAN+rVV10 converged them, and any other method is a single point on those. This sort of step missed our check against measurements. Against 3 measured activation energies of hydrides' and HCl's sticking on Si(001) and Ge(001), with zero-point terms added and the lowest of our mechanisms for each, r²SCAN+rVV10 was off by 0.33 eV on average (98% of their mean size), and too low in each. On the same structures the error was 0.26 eV (77%) in HSE06-D3(BJ), 0.21 eV (62%) in rev-vdW-DF2, 0.19 eV (57%) in RPBE. An apparent activation energy of sticking is only a rough measure of the saddle's energy from the gas. RPBE has no dispersion term, so can put a state that dispersion binds, as it does a large adsorbed molecule, far too high. The methods' agreement is therefore also counted without it."}, {"for": ["(001)-2×1, at the two atoms of one dimer (bare Si and bare Ge)", "(110), at two bonded surface atoms (bare Si and bare Ge)"], "about": "Plane-wave PAW DFT on slabs in the DFT code, with no zero-point terms. A learned potential proposed the structures, r²SCAN+rVV10 converged them, and any other method is a single point on those. This sort of step missed our check against measurements. Against 3 measured activation energies of hydrides' and HCl's sticking on Si(001) and Ge(001), with zero-point terms added and the lowest of our mechanisms for each, r²SCAN+rVV10 was off by 0.33 eV on average (98% of their mean size), and too low in each. On the same structures the error was 0.26 eV (77%) in HSE06-D3(BJ), 0.21 eV (62%) in rev-vdW-DF2, 0.19 eV (57%) in RPBE. An apparent activation energy of sticking is only a rough measure of the saddle's energy from the gas. RPBE has no dispersion term, so can put a state that dispersion binds, as it does a large adsorbed molecule, far too high. The methods' agreement is therefore also counted without it. A value “on a cluster” is a hybrid's on the slab, corrected to the named method on a cluster that is cut from it, and so isn't independent of that hybrid's."}], "members": [{"member": "(001)-2×1 with rebonded SB steps, at two neighbouring rebonded atoms at a step's foot (bare Si and bare Ge)", "r²SCAN+rVV10": -2.27, "HSE06-D3(BJ)": -2.38, "rev-vdW-DF2": -2.18, "RPBE": -1.79}, {"member": "(001)-2×1, at the two atoms of one dimer (bare Si and bare Ge)", "r²SCAN+rVV10": -2.12, "CCSD(T) on a cluster": -2.17, "HSE06-D3(BJ)": -2.19, "rev-vdW-DF2": -1.83, "RPBE": -1.45, "ωB97M-V": -2.2}, {"member": "(110), at two bonded surface atoms (bare Si and bare Ge)", "note": "Its reaction energy is for the product in which PH₂ goes to the Ge atom and H to the Si atom, and its other values are for a path on which PH₂ goes to the Si atom and H to the Ge atom.", "r²SCAN+rVV10": -2.11, "HSE06-D3(BJ)": -2.19, "rev-vdW-DF2": -1.82, "RPBE": -1.35}], "agreement": {"margin": 0.03, "all methods but RPBE and CCSD(T) on a cluster": {"on_each_member's_sign": {"agree": 3, "disagree": 0}, "on_each_pair's_order": {"agree": 2, "disagree": 0, "too_close_to_tell": 1}}, "all methods": {"on_each_member's_sign": {"agree": 3, "disagree": 0}, "on_each_pair's_order": {"agree": 2, "disagree": 0, "too_close_to_tell": 1}}, "HSE06-D3(BJ) against r²SCAN+rVV10": {"on_each_member's_sign": {"agree": 3, "disagree": 0}, "on_each_pair's_order": {"agree": 2, "disagree": 0, "too_close_to_tell": 1}, "mean_difference": -0.0867, "mean_absolute_difference_as_percent_of_the_mean_size": 4.0, "mean_absolute_difference_in_changes_between_members_as_percent_of_their_mean_size": 25.0}, "rev-vdW-DF2 against r²SCAN+rVV10": {"on_each_member's_sign": {"agree": 3, "disagree": 0}, "on_each_pair's_order": {"agree": 2, "disagree": 0, "too_close_to_tell": 1}, "mean_difference": 0.223, "mean_absolute_difference_as_percent_of_the_mean_size": 10.3, "mean_absolute_difference_in_changes_between_members_as_percent_of_their_mean_size": 125.0}, "RPBE against r²SCAN+rVV10": {"on_each_member's_sign": {"agree": 3, "disagree": 0}, "on_each_pair's_order": {"agree": 2, "disagree": 0, "too_close_to_tell": 1}, "mean_difference": 0.637, "mean_absolute_difference_as_percent_of_the_mean_size": 29.4, "mean_absolute_difference_in_changes_between_members_as_percent_of_their_mean_size": 175.0}}}]}